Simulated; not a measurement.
{"material": "amorphous In₀.₆Ga₀.₄O₁.₅ on GaN", "family": "amorphous insulators on GaN and silicon carbide", "design": {"channel": "GaN", "host": "In", "guest": "Ga", "share": 0.4, "nitrogen": 0}, "what": "one periodic stack of amorphous In₀.₆Ga₀.₄O₁.₅ and GaN(0001), with two interfaces", "formula": "Ga140In30H18N120O84", "method": "Quenched from the melt with the learned potential PET-MAD, and partly relaxed in r²SCAN with the channel's inner planes held. The barriers use this stack's line-up, HSE06 edges for the channel, and dielectric-dependent PBE0 edges for the vibrating glass. The channel is two mirrored halves, whose backs are capped with hydrogen and face each other across a gap.", "check_against_measurements": {"summary": "Barriers for holes were compared with 18 photoemission values from three groups, mostly of simple oxides on GaN. A change of insulator within one group's values was 0.63 eV off, against 1.03 eV for predicting no change, but among the metal oxides alone it was hardly better than predicting no change. Barriers for electrons failed the same check (1.6 eV off, no better than no change), and oxynitrides, the interface's own dipole and the other properties are unchecked.", "properties": {"barrier for holes": {"bar": "missed, with an error in a change of 0.63 eV, where 0.5 was allowed and predicting no change gives 1.03", "least_change_taken_as_resolved": "0.65 eV"}}, "failed": {"barrier for electrons": "an error in a change of 1.63 eV, against a bar of 0.50 and 1.60 for predicting no change"}}, "known_limit": "Against 12 measured cases on GaN and SiC, ten of this method's conduction edges were within about 0.8 eV, as often high as low. MgO's was about 3 eV too low, and that of an oxide of Al and Ti 1.5 eV too high. So a change in the barrier for electrons between insulators was no better than predicting none.", "caveats": ["By our own rule, a cell is partly crystallised if its cations' strongest Bragg peak is over half a perfect crystal's. Glassy ones have 0.15 to 0.4 of it, and some lie between.", "The hybrid's gaps of these glasses can miss those of real films by about 2 eV either way. Silica's is 9.9 eV against a measured 8.9 (Afanas'ev and Stesmans, 2000), and MgO's barriers on GaN are 2.3 eV for holes and 0.1 for electrons, against a measured 1.2 and 2.8 (Supardan and colleagues, 2019)."], "quench_ps": 14.1, "partly_crystallised": false, "strongest_bragg_peak_of_the_cations": 0.265, "barriers_ev": {"electrons": -0.98, "holes": 0.996}, "r2scan_gap_at_one_k_point_ev": 1.651, "largest_force_left_ev_angstrom": 0.038, "structure_from_learned_potential": {"lattice_angstrom": [[9.567, 5.524, 0.0], [-9.567, 5.524, 0.0], [0.0, 0.0, 47.008]], "sites_fractional": [["Ga", 0.0015, 0.4991, 0.5968], ["Ga", 0.1643, 0.8276, 0.5992], ["Ga", 0.0004, 0.9994, 0.5977], ["Ga", 0.1651, 0.3306, 0.597], ["Ga", 0.3282, 0.6643, 0.5971], ["Ga", 0.3324, 0.1654, 0.5976], ["Ga", 0.5018, 0.4995, 0.5971], ["Ga", 0.6719, 0.8281, 0.5943], ["Ga", 0.5014, 0.9979, 0.596], ["Ga", 0.6698, 0.3367, 0.5955], ["Ga", 0.8312, 0.6638, 0.5974], ["Ga", 0.8353, 0.1664, 0.5966], ["N", 0.1647, 0.6656, 0.5827], ["N", 0.3316, 0.9964, 0.5845], ["N", 0.1678, 0.166, 0.5833], ["N", 0.3329, 0.4985, 0.5838], ["N", 0.5007, 0.8295, 0.5839], ["N", 0.4993, 0.3314, 0.5833], ["N", 0.6673, 0.661, 0.5818], ["N", 0.8362, 0.001, 0.5825], ["N", 0.6679, 0.1672, 0.583], ["N", 0.8363, 0.5012, 0.583], ["N", 0.9991, 0.8308, 0.5843], ["N", 0.0006, 0.3329, 0.5831], ["Ga", 0.1663, 0.6669, 0.5417], ["Ga", 0.3323, 0.9992, 0.5424], ["Ga", 0.1667, 0.1666, 0.542], ["Ga", 0.3333, 0.4998, 0.5422], ["Ga", 0.4997, 0.8324, 0.5418], ["Ga", 0.4995, 0.3331, 0.5419], ["Ga", 0.6669, 0.6653, 0.541], ["Ga", 0.8346, 0.0008, 0.5415], ["Ga", 0.6672, 0.1669, 0.5416], ["Ga", 0.8342, 0.5007, 0.5416], ["Ga", 1.0, 0.8329, 0.5425], ["Ga", 0.0003, 0.3335, 0.5417], ["N", 0.0, 0.5, 0.528], ["N", 0.1667, 0.8333, 0.528], ["N", 0.0, 0.0, 0.528], ["N", 0.1667, 0.3333, 0.528], ["N", 0.3333, 0.6667, 0.528], ["N", 0.3333, 0.1667, 0.528], ["N", 0.5, 0.5, 0.528], ["N", 0.6667, 0.8333, 0.528], ["N", 0.5, 0.0, 0.528], ["N", 0.6667, 0.3333, 0.528], ["N", 0.8333, 0.6667, 0.528], ["N", 0.8333, 0.1667, 0.528], ["Ga", 0.0, 0.5, 0.4864], ["Ga", 0.1667, 0.8333, 0.4864], ["Ga", 0.0, 0.0, 0.4864], ["Ga", 0.1667, 0.3333, 0.4864], ["Ga", 0.3333, 0.6667, 0.4864], ["Ga", 0.3333, 0.1667, 0.4864], ["Ga", 0.5, 0.5, 0.4864], ["Ga", 0.6667, 0.8333, 0.4864], ["Ga", 0.5, 0.0, 0.4864], ["Ga", 0.6667, 0.3333, 0.4864], ["Ga", 0.8333, 0.6667, 0.4864], ["Ga", 0.8333, 0.1667, 0.4864], ["N", 0.1667, 0.6667, 0.4728], ["N", 0.3333, 1.0, 0.4728], ["N", 0.1667, 0.1667, 0.4728], ["N", 0.3333, 0.5, 0.4728], ["N", 0.5, 0.8333, 0.4728], ["N", 0.5, 0.3333, 0.4728], ["N", 0.6667, 0.6667, 0.4728], ["N", 0.8333, 1.0, 0.4728], ["N", 0.6667, 0.1667, 0.4728], ["N", 0.8333, 0.5, 0.4728], ["N", 0.0, 0.8333, 0.4728], ["N", 1.0, 0.3333, 0.4728], ["Ga", 0.1667, 0.6667, 0.4311], ["Ga", 0.3333, 1.0, 0.4311], ["Ga", 0.1667, 0.1667, 0.4311], ["Ga", 0.3333, 0.5, 0.4311], ["Ga", 0.5, 0.8333, 0.4311], ["Ga", 0.5, 0.3333, 0.4311], ["Ga", 0.6667, 0.6667, 0.4311], ["Ga", 0.8333, 1.0, 0.4311], ["Ga", 0.6667, 0.1667, 0.4311], ["Ga", 0.8333, 0.5, 0.4311], ["Ga", 0.0, 0.8333, 0.4311], ["Ga", 1.0, 0.3333, 0.4311], ["N", 0.0, 0.5, 0.4175], ["N", 0.1667, 0.8333, 0.4175], ["N", 0.0, 0.0, 0.4175], ["N", 0.1667, 0.3333, 0.4175], ["N", 0.3333, 0.6667, 0.4175], ["N", 0.3333, 0.1667, 0.4175], ["N", 0.5, 0.5, 0.4175], ["N", 0.6667, 0.8333, 0.4175], ["N", 0.5, 0.0, 0.4175], ["N", 0.6667, 0.3333, 0.4175], ["N", 0.8333, 0.6667, 0.4175], ["N", 0.8333, 0.1667, 0.4175], ["Ga", 0.0, 0.5, 0.3759], ["Ga", 0.1667, 0.8333, 0.3759], ["Ga", 0.0, 0.0, 0.3759], ["Ga", 0.1667, 0.3333, 0.3759], ["Ga", 0.3333, 0.6667, 0.3759], ["Ga", 0.3333, 0.1667, 0.3759], ["Ga", 0.5, 0.5, 0.3759], ["Ga", 0.6667, 0.8333, 0.3759], ["Ga", 0.5, 0.0, 0.3759], ["Ga", 0.6667, 0.3333, 0.3759], ["Ga", 0.8333, 0.6667, 0.3759], ["Ga", 0.8333, 0.1667, 0.3759], ["N", 0.1667, 0.6667, 0.3623], ["N", 0.3333, 1.0, 0.3623], ["N", 0.1667, 0.1667, 0.3623], ["N", 0.3333, 0.5, 0.3623], ["N", 0.5, 0.8333, 0.3623], ["N", 0.5, 0.3333, 0.3623], ["N", 0.6667, 0.6667, 0.3623], ["N", 0.8333, 1.0, 0.3623], ["N", 0.6667, 0.1667, 0.3623], ["N", 0.8333, 0.5, 0.3623], ["N", 0.0, 0.8333, 0.3623], ["N", 1.0, 0.3333, 0.3623], ["H", 0.3333, 1.0, 0.3406], ["H", 0.1667, 0.1667, 0.3406], ["H", 0.3333, 0.5, 0.3406], ["H", 0.5, 0.8333, 0.3406], ["H", 0.6667, 0.6667, 0.3406], ["H", 0.6667, 0.1667, 0.3406], ["H", 0.8333, 0.5, 0.3406], ["H", 0.0, 0.8333, 0.3406], ["H", 1.0, 0.3333, 0.3406], ["Ga", 0.0037, 0.5005, 0.0003], ["Ga", 0.1676, 0.8346, 0.9996], ["Ga", 0.9983, 0.9984, 0.001], ["Ga", 0.1691, 0.3352, 0.9996], ["Ga", 0.3329, 0.6652, 0.9994], ["Ga", 0.3333, 0.1659, 1.0], ["Ga", 0.5025, 0.5006, 0.9977], ["Ga", 0.6658, 0.832, 0.0009], ["Ga", 0.4998, 0.9984, 0.0014], ["Ga", 0.6705, 0.3359, 0.0014], ["Ga", 0.8375, 0.6679, 0.9976], ["Ga", 0.8332, 0.1659, 0.0017], ["N", 0.1683, 0.6683, 0.0136], ["N", 0.3336, 0.0006, 0.0139], ["N", 0.1669, 0.1664, 0.0132], ["N", 0.3377, 0.5015, 0.0134], ["N", 0.4993, 0.8316, 0.0141], ["N", 0.5002, 0.333, 0.0132], ["N", 0.6695, 0.666, 0.0124], ["N", 0.8323, 0.9984, 0.0145], ["N", 0.6661, 0.1662, 0.0144], ["N", 0.8374, 0.5026, 0.0136], ["N", 0.9997, 0.8327, 0.0137], ["N", 0.0015, 0.333, 0.014], ["Ga", 0.1672, 0.6671, 0.0549], ["Ga", 0.333, 1.0, 0.0552], ["Ga", 0.1669, 0.167, 0.0549], ["Ga", 0.3346, 0.5005, 0.0547], ["Ga", 0.4996, 0.8326, 0.0553], ["Ga", 0.4997, 0.3336, 0.0548], ["Ga", 0.6672, 0.6659, 0.0543], ["Ga", 0.8332, 0.9996, 0.0556], ["Ga", 0.6665, 0.1666, 0.0556], ["Ga", 0.8344, 0.5011, 0.055], ["Ga", 0.9996, 0.8325, 0.0549], ["Ga", 0.0008, 0.3337, 0.0552], ["N", 0.0, 0.5, 0.0689], ["N", 0.1667, 0.8333, 0.0689], ["N", 0.0, 0.0, 0.0689], ["N", 0.1667, 0.3333, 0.0689], ["N", 0.3333, 0.6667, 0.0689], ["N", 0.3333, 0.1667, 0.0689], ["N", 0.5, 0.5, 0.0689], ["N", 0.6667, 0.8333, 0.0689], ["N", 0.5, 0.0, 0.0689], ["N", 0.6667, 0.3333, 0.0689], ["N", 0.8333, 0.6667, 0.0689], ["N", 0.8333, 0.1667, 0.0689], ["Ga", 0.0, 0.5, 0.1105], ["Ga", 0.1667, 0.8333, 0.1105], ["Ga", 0.0, 0.0, 0.1105], ["Ga", 0.1667, 0.3333, 0.1105], ["Ga", 0.3333, 0.6667, 0.1105], ["Ga", 0.3333, 0.1667, 0.1105], ["Ga", 0.5, 0.5, 0.1105], ["Ga", 0.6667, 0.8333, 0.1105], ["Ga", 0.5, 0.0, 0.1105], ["Ga", 0.6667, 0.3333, 0.1105], ["Ga", 0.8333, 0.6667, 0.1105], ["Ga", 0.8333, 0.1667, 0.1105], ["N", 0.1667, 0.6667, 0.1241], ["N", 0.3333, 1.0, 0.1241], ["N", 0.1667, 0.1667, 0.1241], ["N", 0.3333, 0.5, 0.1241], ["N", 0.5, 0.8333, 0.1241], ["N", 0.5, 0.3333, 0.1241], ["N", 0.6667, 0.6667, 0.1241], ["N", 0.8333, 1.0, 0.1241], ["N", 0.6667, 0.1667, 0.1241], ["N", 0.8333, 0.5, 0.1241], ["N", 0.0, 0.8333, 0.1241], ["N", 1.0, 0.3333, 0.1241], ["Ga", 0.1667, 0.6667, 0.1657], ["Ga", 0.3333, 1.0, 0.1657], ["Ga", 0.1667, 0.1667, 0.1657], ["Ga", 0.3333, 0.5, 0.1657], ["Ga", 0.5, 0.8333, 0.1657], ["Ga", 0.5, 0.3333, 0.1657], ["Ga", 0.6667, 0.6667, 0.1657], ["Ga", 0.8333, 1.0, 0.1657], ["Ga", 0.6667, 0.1667, 0.1657], ["Ga", 0.8333, 0.5, 0.1657], ["Ga", 0.0, 0.8333, 0.1657], ["Ga", 1.0, 0.3333, 0.1657], ["N", 0.0, 0.5, 0.1794], ["N", 0.1667, 0.8333, 0.1794], ["N", 0.0, 0.0, 0.1794], ["N", 0.1667, 0.3333, 0.1794], ["N", 0.3333, 0.6667, 0.1794], ["N", 0.3333, 0.1667, 0.1794], ["N", 0.5, 0.5, 0.1794], ["N", 0.6667, 0.8333, 0.1794], ["N", 0.5, 0.0, 0.1794], ["N", 0.6667, 0.3333, 0.1794], ["N", 0.8333, 0.6667, 0.1794], ["N", 0.8333, 0.1667, 0.1794], ["Ga", 0.0, 0.5, 0.221], ["Ga", 0.1667, 0.8333, 0.221], ["Ga", 0.0, 0.0, 0.221], ["Ga", 0.1667, 0.3333, 0.221], ["Ga", 0.3333, 0.6667, 0.221], ["Ga", 0.3333, 0.1667, 0.221], ["Ga", 0.5, 0.5, 0.221], ["Ga", 0.6667, 0.8333, 0.221], ["Ga", 0.5, 0.0, 0.221], ["Ga", 0.6667, 0.3333, 0.221], ["Ga", 0.8333, 0.6667, 0.221], ["Ga", 0.8333, 0.1667, 0.221], ["N", 0.1667, 0.6667, 0.2346], ["N", 0.3333, 1.0, 0.2346], ["N", 0.1667, 0.1667, 0.2346], ["N", 0.3333, 0.5, 0.2346], ["N", 0.5, 0.8333, 0.2346], ["N", 0.5, 0.3333, 0.2346], ["N", 0.6667, 0.6667, 0.2346], ["N", 0.8333, 1.0, 0.2346], ["N", 0.6667, 0.1667, 0.2346], ["N", 0.8333, 0.5, 0.2346], ["N", 0.0, 0.8333, 0.2346], ["N", 1.0, 0.3333, 0.2346], ["H", 0.3333, 1.0, 0.2563], ["H", 0.1667, 0.1667, 0.2563], ["H", 0.3333, 0.5, 0.2563], ["H", 0.5, 0.8333, 0.2563], ["H", 0.6667, 0.6667, 0.2563], ["H", 0.6667, 0.1667, 0.2563], ["H", 0.8333, 0.5, 0.2563], ["H", 0.0, 0.8333, 0.2563], ["H", 1.0, 0.3333, 0.2563], ["In", 0.3394, 0.3487, 0.9328], ["Ga", 0.9932, 0.968, 0.8231], ["O", 0.0199, 0.6365, 0.8588], ["In", 0.5213, 0.1815, 0.6541], ["O", 0.1712, 0.7119, 0.7864], ["O", 0.6972, 0.9883, 0.6968], ["Ga", 0.4839, 0.4481, 0.7098], ["In", 0.3008, 0.9583, 0.7035], ["O", 0.8337, 0.8979, 0.7997], ["O", 0.6609, 0.8505, 0.9612], ["O", 0.5134, 0.3317, 0.915], ["O", 0.8778, 0.2209, 0.8691], ["O", 0.1496, 0.9993, 0.6893], ["In", 0.4778, 0.7789, 0.7069], ["In", 0.4493, 0.5003, 0.8286], ["O", 0.6821, 0.335, 0.9622], ["Ga", 0.834, 0.4834, 0.6572], ["In", 0.5705, 0.2884, 0.8764], ["O", 0.6563, 0.1842, 0.9107], ["O", 0.5148, 0.8488, 0.9074], ["O", 0.918, 0.6705, 0.8006], ["Ga", 0.9575, 0.2334, 0.8299], ["In", 0.1328, 0.3509, 0.716], ["O", 0.9176, 0.2602, 0.7366], ["O", 0.1582, 0.8447, 0.961], ["O", 0.5221, 0.658, 0.7918], ["O", 0.3164, 0.3503, 0.801], ["O", 0.2895, 0.8046, 0.8653], ["O", 0.8265, 0.1533, 0.9626], ["O", 0.5232, 0.2529, 0.795], ["O", 0.9563, 0.553, 0.7402], ["O", 0.8332, 0.009, 0.9083], ["O", 0.6795, 0.0054, 0.7653], ["O", 0.3456, 0.1753, 0.6373], ["Ga", 0.8269, 0.9993, 0.9465], ["O", 0.3122, 0.4998, 0.9126], ["Ga", 0.1545, 0.6526, 0.6622], ["O", 0.987, 0.8016, 0.742], ["O", 0.9111, 0.9971, 0.7386], ["O", 0.4412, 0.3253, 0.8495], ["In", 0.3569, 0.8891, 0.7735], ["O", 0.4617, 0.9221, 0.8103], ["Ga", 0.8667, 0.1012, 0.763], ["O", 0.5101, 0.5231, 0.6358], ["In", 0.7119, 0.1815, 0.7118], ["O", 0.5626, 0.1133, 0.8561], ["O", 0.8327, 0.8183, 0.6861], ["In", 0.8403, 0.3197, 0.9378], ["Ga", 0.017, 0.6945, 0.7672], ["O", 0.3371, 0.6756, 0.9602], ["O", 0.3149, 0.3657, 0.6877], ["O", 0.1313, 0.4722, 0.6807], ["O", 0.6766, 0.3558, 0.6351], ["O", 0.184, 0.1675, 0.9106], ["In", 0.0269, 0.6729, 0.9343], ["O", 0.6712, 0.6344, 0.8341], ["O", 0.7721, 0.1355, 0.818], ["Ga", 0.88, 0.384, 0.757], ["Ga", 0.5763, 0.3451, 0.7596], ["Ga", 0.1706, 0.4867, 0.9375], ["O", 0.8797, 0.4014, 0.7953], ["O", 0.0014, 0.1732, 0.6851], ["Ga", 0.6338, 0.7273, 0.8671], ["O", 0.9785, 0.9931, 0.9616], ["O", 0.9748, 0.8463, 0.8516], ["In", 0.3212, 0.1764, 0.8185], ["In", 0.1783, 0.1696, 0.6622], ["O", 0.4442, 0.6283, 0.8589], ["In", 0.3354, 0.5134, 0.6567], ["Ga", 0.4075, 0.6158, 0.7603], ["In", 0.9734, 0.4419, 0.88], ["O", 0.5157, 0.4933, 0.9588], ["O", 0.0321, 0.0029, 0.6359], ["Ga", 0.6664, 0.6683, 0.658], ["O", 0.1382, 0.0326, 0.7956], ["In", 0.668, 0.9641, 0.6522], ["O", 0.8224, 0.3249, 0.6792], ["Ga", 0.1796, 0.3141, 0.776], ["In", 0.02, 0.1678, 0.8898], ["In", 0.5122, 0.1669, 0.9417], ["In", 0.8336, 0.6326, 0.7172], ["In", 0.7391, 0.6838, 0.79], ["O", 0.7174, 0.8313, 0.6321], ["O", 0.6928, 0.5444, 0.7561], ["O", 0.4782, 0.5992, 0.7256], ["O", 0.285, 0.6441, 0.6353], ["In", 0.6856, 0.5315, 0.9315], ["O", 0.7559, 0.4064, 0.8532], ["O", 0.2205, 0.4774, 0.7568], ["O", 0.851, 0.4941, 0.9122], ["O", 0.3311, 0.1588, 0.9595], ["In", 0.8268, 0.627, 0.8582], ["O", 0.1454, 0.7938, 0.6382], ["Ga", 0.8749, 0.9921, 0.701], ["O", 0.6935, 0.2824, 0.7467], ["O", 0.5091, 0.1028, 0.6936], ["In", 0.3373, 0.6743, 0.889], ["O", 0.0404, 0.1313, 0.8445], ["O", 0.0144, 0.3354, 0.9152], ["O", 0.2925, 0.7771, 0.6897], ["O", 0.1544, 0.3244, 0.6367], ["O", 0.4914, 0.9877, 0.9618], ["O", 0.6732, 0.8966, 0.8532], ["O", 0.0888, 0.8455, 0.9055], ["O", 0.521, 0.0076, 0.6354], ["In", 0.0416, 0.5721, 0.8176], ["In", 0.6549, 0.9229, 0.8073], ["Ga", 0.9744, 0.3129, 0.6589], ["O", 0.0185, 0.4977, 0.9609], ["In", 0.6839, 0.0421, 0.8838], ["O", 0.1901, 0.3569, 0.9613], ["O", 0.2871, 0.9843, 0.7467], ["O", 0.84, 0.1589, 0.636], ["O", 0.986, 0.4816, 0.6367], ["O", 0.5265, 0.7176, 0.6703], ["In", 0.6907, 0.2636, 0.8179], ["Ga", 0.1328, 0.8423, 0.8675], ["Ga", 0.4927, 0.8312, 0.9458], ["O", 0.0734, 0.4268, 0.8396], ["O", 0.416, 0.7807, 0.7475], ["O", 0.1457, 0.6063, 0.9101], ["O", 0.8496, 0.6634, 0.9584], ["O", 0.0028, 0.2127, 0.7901], ["O", 0.7049, 0.6465, 0.8917], ["O", 0.6554, 0.5336, 0.6886], ["Ga", 0.4036, 0.9553, 0.8442], ["O", 0.8161, 0.6466, 0.6376], ["O", 0.2672, 0.0055, 0.8455], ["In", 0.1088, 0.0153, 0.7504], ["In", 0.1401, 0.9978, 0.9366], ["In", 0.9995, 0.8301, 0.6603], ["O", 0.9655, 0.6351, 0.6808], ["O", 0.1738, 0.223, 0.743], ["O", 0.4524, 0.3048, 0.7319]]}, "structure_after_r2scan": {"lattice_angstrom": [[9.567, 5.524, 0.0], [-9.567, 5.524, 0.0], [0.0, 0.0, 47.008]], "sites_fractional": [["Ga", 0.0001, 0.4997, 0.5967], ["Ga", 0.163, 0.8279, 0.599], ["Ga", 0.9998, 0.0, 0.5976], ["Ga", 0.1638, 0.3313, 0.5968], ["Ga", 0.3271, 0.6652, 0.5969], ["Ga", 0.3318, 0.1662, 0.5977], ["Ga", 0.5002, 0.5001, 0.5969], ["Ga", 0.671, 0.8288, 0.5944], ["Ga", 0.5003, 0.9989, 0.596], ["Ga", 0.6689, 0.3372, 0.5956], ["Ga", 0.83, 0.6643, 0.5973], ["Ga", 0.8344, 0.1672, 0.5965], ["N", 0.1634, 0.666, 0.5826], ["N", 0.3304, 0.9969, 0.5846], ["N", 0.1672, 0.1667, 0.5834], ["N", 0.3316, 0.4992, 0.5837], ["N", 0.5, 0.8305, 0.584], ["N", 0.4985, 0.3321, 0.5834], ["N", 0.6663, 0.6618, 0.5819], ["N", 0.8353, 0.0015, 0.5826], ["N", 0.6671, 0.1681, 0.5831], ["N", 0.8353, 0.5018, 0.583], ["N", 0.9982, 0.8313, 0.5842], ["N", 0.9995, 0.3337, 0.5831], ["Ga", 0.166, 0.6669, 0.5416], ["Ga", 0.3322, 0.9993, 0.5424], ["Ga", 0.1668, 0.1667, 0.5419], ["Ga", 0.3331, 0.4999, 0.5421], ["Ga", 0.4997, 0.8326, 0.5418], ["Ga", 0.4994, 0.3331, 0.5418], ["Ga", 0.6669, 0.6655, 0.541], ["Ga", 0.8345, 0.0009, 0.5415], ["Ga", 0.6671, 0.1671, 0.5416], ["Ga", 0.8341, 0.5009, 0.5416], ["Ga", 0.9999, 0.833, 0.5424], ["Ga", 0.0001, 0.3336, 0.5417], ["N", 0.0, 0.5, 0.528], ["N", 0.1667, 0.8333, 0.528], ["N", 0.0, 0.0, 0.528], ["N", 0.1667, 0.3333, 0.528], ["N", 0.3333, 0.6667, 0.528], ["N", 0.3333, 0.1667, 0.528], ["N", 0.5, 0.5, 0.528], ["N", 0.6667, 0.8333, 0.528], ["N", 0.5, 0.0, 0.528], ["N", 0.6667, 0.3333, 0.528], ["N", 0.8333, 0.6667, 0.528], ["N", 0.8333, 0.1667, 0.528], ["Ga", 0.0, 0.5, 0.4864], ["Ga", 0.1667, 0.8333, 0.4864], ["Ga", 0.0, 0.0, 0.4864], ["Ga", 0.1667, 0.3333, 0.4864], ["Ga", 0.3333, 0.6667, 0.4864], ["Ga", 0.3333, 0.1667, 0.4864], ["Ga", 0.5, 0.5, 0.4864], ["Ga", 0.6667, 0.8333, 0.4864], ["Ga", 0.5, 0.0, 0.4864], ["Ga", 0.6667, 0.3333, 0.4864], ["Ga", 0.8333, 0.6667, 0.4864], ["Ga", 0.8333, 0.1667, 0.4864], ["N", 0.1667, 0.6667, 0.4728], ["N", 0.3333, 1.0, 0.4728], ["N", 0.1667, 0.1667, 0.4728], ["N", 0.3333, 0.5, 0.4728], ["N", 0.5, 0.8333, 0.4728], ["N", 0.5, 0.3333, 0.4728], ["N", 0.6667, 0.6667, 0.4728], ["N", 0.8333, 1.0, 0.4728], ["N", 0.6667, 0.1667, 0.4728], ["N", 0.8333, 0.5, 0.4728], ["N", 0.0, 0.8333, 0.4728], ["N", 1.0, 0.3333, 0.4728], ["Ga", 0.1667, 0.6667, 0.4311], ["Ga", 0.3333, 1.0, 0.4311], ["Ga", 0.1667, 0.1667, 0.4311], ["Ga", 0.3333, 0.5, 0.4311], ["Ga", 0.5, 0.8333, 0.4311], ["Ga", 0.5, 0.3333, 0.4311], ["Ga", 0.6667, 0.6667, 0.4311], ["Ga", 0.8333, 1.0, 0.4311], ["Ga", 0.6667, 0.1667, 0.4311], ["Ga", 0.8333, 0.5, 0.4311], ["Ga", 0.0, 0.8333, 0.4311], ["Ga", 1.0, 0.3333, 0.4311], ["N", 0.0, 0.5, 0.4175], ["N", 0.1667, 0.8333, 0.4175], ["N", 0.0, 0.0, 0.4175], ["N", 0.1667, 0.3333, 0.4175], ["N", 0.3333, 0.6667, 0.4175], ["N", 0.3333, 0.1667, 0.4175], ["N", 0.5, 0.5, 0.4175], ["N", 0.6667, 0.8333, 0.4175], ["N", 0.5, 0.0, 0.4175], ["N", 0.6667, 0.3333, 0.4175], ["N", 0.8333, 0.6667, 0.4175], ["N", 0.8333, 0.1667, 0.4175], ["Ga", 0.0, 0.5, 0.3759], ["Ga", 0.1667, 0.8333, 0.3759], ["Ga", 0.0, 0.0, 0.3759], ["Ga", 0.1667, 0.3333, 0.3759], ["Ga", 0.3333, 0.6667, 0.3759], ["Ga", 0.3333, 0.1667, 0.3759], ["Ga", 0.5, 0.5, 0.3759], ["Ga", 0.6667, 0.8333, 0.3759], ["Ga", 0.5, 0.0, 0.3759], ["Ga", 0.6667, 0.3333, 0.3759], ["Ga", 0.8333, 0.6667, 0.3759], ["Ga", 0.8333, 0.1667, 0.3759], ["N", 0.1667, 0.6667, 0.3623], ["N", 0.3333, 1.0, 0.3623], ["N", 0.1667, 0.1667, 0.3623], ["N", 0.3333, 0.5, 0.3623], ["N", 0.5, 0.8333, 0.3623], ["N", 0.5, 0.3333, 0.3623], ["N", 0.6667, 0.6667, 0.3623], ["N", 0.8333, 1.0, 0.3623], ["N", 0.6667, 0.1667, 0.3623], ["N", 0.8333, 0.5, 0.3623], ["N", 0.0, 0.8333, 0.3623], ["N", 1.0, 0.3333, 0.3623], ["H", 0.3333, 1.0, 0.3406], ["H", 0.1667, 0.1667, 0.3406], ["H", 0.3333, 0.5, 0.3406], ["H", 0.5, 0.8333, 0.3406], ["H", 0.6667, 0.6667, 0.3406], ["H", 0.6667, 0.1667, 0.3406], ["H", 0.8333, 0.5, 0.3406], ["H", 0.0, 0.8333, 0.3406], ["H", 1.0, 0.3333, 0.3406], ["Ga", 0.0033, 0.5019, 0.0004], ["Ga", 0.167, 0.8359, 0.9994], ["Ga", 0.9976, 0.9994, 0.0009], ["Ga", 0.1687, 0.3367, 0.9995], ["Ga", 0.3327, 0.6666, 0.9995], ["Ga", 0.3327, 0.1672, 0.0], ["Ga", 0.5022, 0.5019, 0.9977], ["Ga", 0.6655, 0.8333, 0.0009], ["Ga", 0.4994, 1.0, 0.0013], ["Ga", 0.6697, 0.3368, 0.0014], ["Ga", 0.8366, 0.6688, 0.9977], ["Ga", 0.833, 0.1673, 0.0017], ["N", 0.1682, 0.6697, 0.0135], ["N", 0.3332, 0.0018, 0.0138], ["N", 0.1664, 0.1677, 0.013], ["N", 0.3374, 0.5027, 0.0133], ["N", 0.4992, 0.8331, 0.014], ["N", 0.4998, 0.3343, 0.0131], ["N", 0.6691, 0.6673, 0.0124], ["N", 0.8319, 0.9997, 0.0144], ["N", 0.6659, 0.1674, 0.0144], ["N", 0.8369, 0.5037, 0.0135], ["N", 0.9993, 0.8338, 0.0136], ["N", 0.0014, 0.3344, 0.0139], ["Ga", 0.1672, 0.6674, 0.0549], ["Ga", 0.3329, 0.0001, 0.0552], ["Ga", 0.1668, 0.1671, 0.0549], ["Ga", 0.3345, 0.5007, 0.0547], ["Ga", 0.4996, 0.8329, 0.0553], ["Ga", 0.4996, 0.3338, 0.0548], ["Ga", 0.6672, 0.6661, 0.0544], ["Ga", 0.8331, 0.9997, 0.0556], ["Ga", 0.6664, 0.1667, 0.0556], ["Ga", 0.8344, 0.5013, 0.055], ["Ga", 0.9995, 0.8327, 0.0549], ["Ga", 0.0007, 0.3339, 0.0552], ["N", 0.0, 0.5, 0.0689], ["N", 0.1667, 0.8333, 0.0689], ["N", 0.0, 0.0, 0.0689], ["N", 0.1667, 0.3333, 0.0689], ["N", 0.3333, 0.6667, 0.0689], ["N", 0.3333, 0.1667, 0.0689], ["N", 0.5, 0.5, 0.0689], ["N", 0.6667, 0.8333, 0.0689], ["N", 0.5, 0.0, 0.0689], ["N", 0.6667, 0.3333, 0.0689], ["N", 0.8333, 0.6667, 0.0689], ["N", 0.8333, 0.1667, 0.0689], ["Ga", 0.0, 0.5, 0.1105], ["Ga", 0.1667, 0.8333, 0.1105], ["Ga", 0.0, 0.0, 0.1105], ["Ga", 0.1667, 0.3333, 0.1105], ["Ga", 0.3333, 0.6667, 0.1105], ["Ga", 0.3333, 0.1667, 0.1105], ["Ga", 0.5, 0.5, 0.1105], ["Ga", 0.6667, 0.8333, 0.1105], ["Ga", 0.5, 0.0, 0.1105], ["Ga", 0.6667, 0.3333, 0.1105], ["Ga", 0.8333, 0.6667, 0.1105], ["Ga", 0.8333, 0.1667, 0.1105], ["N", 0.1667, 0.6667, 0.1241], ["N", 0.3333, 1.0, 0.1241], ["N", 0.1667, 0.1667, 0.1241], ["N", 0.3333, 0.5, 0.1241], ["N", 0.5, 0.8333, 0.1241], ["N", 0.5, 0.3333, 0.1241], ["N", 0.6667, 0.6667, 0.1241], ["N", 0.8333, 1.0, 0.1241], ["N", 0.6667, 0.1667, 0.1241], ["N", 0.8333, 0.5, 0.1241], ["N", 0.0, 0.8333, 0.1241], ["N", 1.0, 0.3333, 0.1241], ["Ga", 0.1667, 0.6667, 0.1657], ["Ga", 0.3333, 1.0, 0.1657], ["Ga", 0.1667, 0.1667, 0.1657], ["Ga", 0.3333, 0.5, 0.1657], ["Ga", 0.5, 0.8333, 0.1657], ["Ga", 0.5, 0.3333, 0.1657], ["Ga", 0.6667, 0.6667, 0.1657], ["Ga", 0.8333, 1.0, 0.1657], ["Ga", 0.6667, 0.1667, 0.1657], ["Ga", 0.8333, 0.5, 0.1657], ["Ga", 0.0, 0.8333, 0.1657], ["Ga", 1.0, 0.3333, 0.1657], ["N", 0.0, 0.5, 0.1794], ["N", 0.1667, 0.8333, 0.1794], ["N", 0.0, 0.0, 0.1794], ["N", 0.1667, 0.3333, 0.1794], ["N", 0.3333, 0.6667, 0.1794], ["N", 0.3333, 0.1667, 0.1794], ["N", 0.5, 0.5, 0.1794], ["N", 0.6667, 0.8333, 0.1794], ["N", 0.5, 0.0, 0.1794], ["N", 0.6667, 0.3333, 0.1794], ["N", 0.8333, 0.6667, 0.1794], ["N", 0.8333, 0.1667, 0.1794], ["Ga", 0.0, 0.5, 0.221], ["Ga", 0.1667, 0.8333, 0.221], ["Ga", 0.0, 0.0, 0.221], ["Ga", 0.1667, 0.3333, 0.221], ["Ga", 0.3333, 0.6667, 0.221], ["Ga", 0.3333, 0.1667, 0.221], ["Ga", 0.5, 0.5, 0.221], ["Ga", 0.6667, 0.8333, 0.221], ["Ga", 0.5, 0.0, 0.221], ["Ga", 0.6667, 0.3333, 0.221], ["Ga", 0.8333, 0.6667, 0.221], ["Ga", 0.8333, 0.1667, 0.221], ["N", 0.1667, 0.6667, 0.2346], ["N", 0.3333, 1.0, 0.2346], ["N", 0.1667, 0.1667, 0.2346], ["N", 0.3333, 0.5, 0.2346], ["N", 0.5, 0.8333, 0.2346], ["N", 0.5, 0.3333, 0.2346], ["N", 0.6667, 0.6667, 0.2346], ["N", 0.8333, 1.0, 0.2346], ["N", 0.6667, 0.1667, 0.2346], ["N", 0.8333, 0.5, 0.2346], ["N", 0.0, 0.8333, 0.2346], ["N", 1.0, 0.3333, 0.2346], ["H", 0.3333, 1.0, 0.2563], ["H", 0.1667, 0.1667, 0.2563], ["H", 0.3333, 0.5, 0.2563], ["H", 0.5, 0.8333, 0.2563], ["H", 0.6667, 0.6667, 0.2563], ["H", 0.6667, 0.1667, 0.2563], ["H", 0.8333, 0.5, 0.2563], ["H", 0.0, 0.8333, 0.2563], ["H", 1.0, 0.3333, 0.2563], ["In", 0.3372, 0.352, 0.9328], ["Ga", 0.99, 0.9744, 0.823], ["O", 0.0174, 0.641, 0.8587], ["In", 0.5202, 0.1846, 0.6546], ["O", 0.1624, 0.7194, 0.7873], ["O", 0.6942, 0.9904, 0.6968], ["Ga", 0.4797, 0.4515, 0.7098], ["In", 0.2975, 0.9602, 0.7031], ["O", 0.8306, 0.9046, 0.7994], ["O", 0.6601, 0.8532, 0.9611], ["O", 0.5107, 0.335, 0.9146], ["O", 0.8731, 0.2246, 0.8688], ["O", 0.1448, 0.9997, 0.6892], ["In", 0.4739, 0.7823, 0.7067], ["In", 0.4451, 0.5049, 0.8288], ["O", 0.6785, 0.3352, 0.9622], ["Ga", 0.8318, 0.4853, 0.6573], ["In", 0.5713, 0.295, 0.8762], ["O", 0.6537, 0.1875, 0.9103], ["O", 0.5135, 0.8525, 0.9074], ["O", 0.9017, 0.6625, 0.8022], ["Ga", 0.9528, 0.2363, 0.8301], ["In", 0.1303, 0.354, 0.7161], ["O", 0.917, 0.2672, 0.7366], ["O", 0.1558, 0.8474, 0.9608], ["O", 0.5166, 0.6676, 0.7914], ["O", 0.3142, 0.3562, 0.8008], ["O", 0.2878, 0.8109, 0.8657], ["O", 0.8264, 0.1565, 0.9625], ["O", 0.5198, 0.2568, 0.7942], ["O", 0.9523, 0.5636, 0.7405], ["O", 0.8309, 0.013, 0.9082], ["O", 0.6748, 0.0098, 0.7646], ["O", 0.3434, 0.176, 0.6376], ["Ga", 0.8258, 0.0024, 0.9464], ["O", 0.3092, 0.5032, 0.9125], ["Ga", 0.1528, 0.6553, 0.6617], ["O", 0.9639, 0.8042, 0.7458], ["O", 0.9106, 0.0087, 0.7386], ["O", 0.4414, 0.3307, 0.849], ["In", 0.3487, 0.8917, 0.7735], ["O", 0.4565, 0.9273, 0.81], ["Ga", 0.8623, 0.1074, 0.7637], ["O", 0.5062, 0.524, 0.6356], ["In", 0.7099, 0.1835, 0.7123], ["O", 0.5601, 0.1189, 0.8555], ["O", 0.8315, 0.822, 0.6869], ["In", 0.8375, 0.3222, 0.938], ["Ga", 0.0054, 0.698, 0.7688], ["O", 0.3366, 0.6781, 0.9602], ["O", 0.3112, 0.3671, 0.6876], ["O", 0.1279, 0.4753, 0.6806], ["O", 0.6747, 0.3578, 0.6351], ["O", 0.1811, 0.1711, 0.9105], ["In", 0.0234, 0.6763, 0.9342], ["O", 0.6651, 0.641, 0.8332], ["O", 0.7686, 0.138, 0.8172], ["Ga", 0.8809, 0.393, 0.7565], ["Ga", 0.5728, 0.3495, 0.759], ["Ga", 0.1673, 0.4893, 0.9375], ["O", 0.8806, 0.4034, 0.7949], ["O", 0.9988, 0.1765, 0.6851], ["Ga", 0.6301, 0.7312, 0.8671], ["O", 0.9769, 0.9957, 0.9615], ["O", 0.9723, 0.8511, 0.851], ["In", 0.3186, 0.1817, 0.8183], ["In", 0.1751, 0.1713, 0.6622], ["O", 0.4398, 0.6319, 0.8592], ["In", 0.3318, 0.5148, 0.6567], ["Ga", 0.3998, 0.6206, 0.7602], ["In", 0.9697, 0.4467, 0.8802], ["O", 0.5139, 0.4962, 0.9586], ["O", 0.0284, 0.0047, 0.636], ["Ga", 0.6606, 0.6677, 0.6577], ["O", 0.1351, 0.0374, 0.7956], ["In", 0.6673, 0.9682, 0.6523], ["O", 0.8185, 0.3256, 0.6791], ["Ga", 0.176, 0.3195, 0.7761], ["In", 0.0174, 0.1731, 0.8899], ["In", 0.5094, 0.1691, 0.9414], ["In", 0.8294, 0.6404, 0.7173], ["In", 0.7334, 0.6913, 0.789], ["O", 0.7126, 0.8315, 0.6325], ["O", 0.6837, 0.5487, 0.7556], ["O", 0.4677, 0.5994, 0.7257], ["O", 0.2832, 0.6463, 0.6351], ["In", 0.6829, 0.5354, 0.9309], ["O", 0.7545, 0.4114, 0.8522], ["O", 0.2129, 0.4821, 0.7572], ["O", 0.847, 0.4953, 0.9121], ["O", 0.3293, 0.1618, 0.9594], ["In", 0.8242, 0.6322, 0.8553], ["O", 0.1406, 0.7941, 0.638], ["Ga", 0.8718, 0.9957, 0.7013], ["O", 0.6945, 0.2922, 0.7462], ["O", 0.5069, 0.1018, 0.6938], ["In", 0.3339, 0.6785, 0.8893], ["O", 0.0377, 0.1361, 0.8446], ["O", 0.0112, 0.3385, 0.915], ["O", 0.2891, 0.7789, 0.6893], ["O", 0.1514, 0.3261, 0.6365], ["O", 0.4913, 0.9911, 0.9616], ["O", 0.669, 0.9003, 0.853], ["O", 0.0874, 0.8503, 0.9053], ["O", 0.5203, 0.0114, 0.6354], ["In", 0.0384, 0.573, 0.8179], ["In", 0.6479, 0.9245, 0.8071], ["Ga", 0.9721, 0.3154, 0.6589], ["O", 0.0164, 0.5002, 0.9608], ["In", 0.6803, 0.0452, 0.8838], ["O", 0.1872, 0.3591, 0.9612], ["O", 0.2735, 0.9794, 0.746], ["O", 0.8385, 0.1614, 0.636], ["O", 0.9835, 0.484, 0.6367], ["O", 0.5216, 0.7162, 0.6707], ["In", 0.6881, 0.2671, 0.817], ["Ga", 0.1288, 0.846, 0.8673], ["Ga", 0.4919, 0.8342, 0.9459], ["O", 0.0711, 0.4294, 0.8399], ["O", 0.4083, 0.7849, 0.7471], ["O", 0.1422, 0.61, 0.9101], ["O", 0.8463, 0.6638, 0.9583], ["O", 0.0002, 0.2158, 0.7903], ["O", 0.7029, 0.6481, 0.8906], ["O", 0.6507, 0.5386, 0.6887], ["Ga", 0.4002, 0.9609, 0.8443], ["O", 0.813, 0.6484, 0.6375], ["O", 0.2633, 0.01, 0.8451], ["In", 0.1035, 0.0201, 0.7506], ["In", 0.1389, 0.0019, 0.9366], ["In", 0.9947, 0.8309, 0.6601], ["O", 0.9598, 0.6369, 0.6811], ["O", 0.1759, 0.2303, 0.7431], ["O", 0.4515, 0.3051, 0.7306]]}, "definitions": "The barrier for holes is the channel's valence edge less the insulator's, and that for electrons is the insulator's conduction edge less the channel's. By our own rule, the glass's valence edge passes over one filled level for every 20 anions, which in oxides usually puts it 0.2 to 0.7 eV under the highest, and with nitrogen can put it further. Its conduction edge passes over up to as many empty levels that are spread over fewer than ten atoms.", "run_times": ["r²SCAN and HSE06 on the channel's crystal (4 atoms): 11 s on 16 vCPUs (Intel Xeon).", "melt, quench and vibrations of the glass with PET-MAD, 6 runs (120 atoms): 2,836 to 3,031 s each on 4 vCPUs (AMD EPYC).", "r²SCAN relaxation of the glass in the DFT code, 6 runs (120 atoms): 208 to 765 s each on 16 vCPUs (Intel Xeon).", "levels of the glass in the DFT code, once with HSE06 and twice with dielectric-dependent PBE0, 6 runs (120 atoms): 506 to 1,258 s each on 16 vCPUs (Intel Xeon).", "melt and quench of the insulator on the channel with PET-MAD, 10 runs (302 atoms): 1,080 to 1,969 s each on 16 vCPUs (AMD EPYC).", "r²SCAN relaxation of the stack in the DFT code, 10 runs (392 atoms): 511 to 1,556 s each on 16 vCPUs (Intel Xeon)."]}